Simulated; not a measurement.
{"formula": "Au4GaBi5", "space_group": "C2/m", "property": "Mössbauer parameters", "of": {"nucleus": "197Au"}, "method": {"name": "r²SCAN+rVV10", "program": "dft", "known_error": "Those of linear gold(I) were 11 to 38% too small, and those of square-planar gold(III) up to 1.9 mm/s off, most of all where the measured one is near zero."}, "notes": ["Spin–orbit coupling is left out, which can move the gradients at and beside Au and Bi. In our tests it moved some heavy elements' by next to nothing, and Bi's in Bi₂Se₃ by over half.", "The line was fitted to shifts from −1.47 to +2.45 mm/s, so one outside that range may be further off."], "values": {"sites": {"Au1": {"isomer_shift_mm_per_s": null, "quadrupole_splitting_mm_per_s": 0.88, "Vzz_1e21_V_per_m2": 8.29, "asymmetry": 0.03, "Vzz_axis": "at 37° to its shortest bond (to Ga)"}, "Au2": {"isomer_shift_mm_per_s": null, "quadrupole_splitting_mm_per_s": 0.83, "Vzz_1e21_V_per_m2": 7.14, "asymmetry": 0.76, "Vzz_axis": "at 70° to its shortest bond (to Ga)"}}}, "structure": {"cell": {"a": 16.552, "b": 4.23, "c": 7.241, "beta": 88.25}, "sites": [["Au", "4i", 0.1545, 0, 0.8849], ["Au", "4i", 0.4844, 0, 0.2093], ["Ga", "2a", 0, 0, 0], ["Bi", "2c", 0, 0, 0.5], ["Bi", "4i", 0.3274, 0, 0.3901], ["Bi", "4i", 0.3368, 0, 0.8473]], "relaxed_in": "r²SCAN+rVV10", "starting_structure": "a calculated one from the Alexandria database"}, "ground_state": {"method": "r²SCAN+rVV10", "program": "dft", "energy_above_hull_meV_per_atom": 89, "magnetic_order": "none"}, "notes_on_the_results": {"notes": ["The parameters are for atoms at rest. Velocities are for the γ ray of 77.3 keV. The splitting has the sign of eQVzz, for the ground level's tabulated quadrupole moment Q of +547 mb (Stone, IAEA, INDC(NDS)-0833, 2021). A site's number counts its element's sites in the structure's order.", "At Au1 the isomer shift comes out as +3.23 mm/s.", "At Au2 the isomer shift comes out as +3.32 mm/s.", "By Löwdin's projections in the DFT code, Au1's d orbitals hold 9.63 electrons, and dxy + dx²−y² − (dxz + dyz)/2 − dz² is −0.04, with z along the axis of Vzz; Au2's d orbitals hold 9.63 electrons, and dxy + dx²−y² − (dxz + dyz)/2 − dz² is −0.06, with z along the axis of Vzz. These counts move charge from anions to cations, so they compare only between sites with like neighbours, and to about 0.03 electron. A positive imbalance makes Vzz more positive, but uneven p orbitals, which aren't counted, often outweigh it.", "The isomer shift is against a source in Pt, from the density at the nucleus by a straight line that is fitted to the measured shifts of 12 sites. It misses those by nearly a fifth of their range, so the shift isn't given as a value."]}, "run_times": {"this_property": ["r²SCAN+rVV10 single point with electric field gradients (10 atoms, 1,620 k-points): 39 s on 16 vCPUs (Intel Xeon).", "r²SCAN+rVV10 single point with electric field gradients on a coarser k-mesh as a check (10 atoms, 756 k-points): 2.0 min on 4 vCPUs (Intel Xeon).", "r²SCAN+rVV10 single point (10 atoms, 360 k-points): 23 s on 16 vCPUs (Intel Xeon).", "Together these used 25 vCPU-minutes."]}}